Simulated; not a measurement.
{"formula": "VRh2", "space_group": "Pnma", "property": "plasma frequency and Fermi velocity", "method": {"name": "r²SCAN", "program": "The DFT code and BoltzTraP2 26.3.1", "known_error": "In our tests on 28 metals, its plasma frequencies missed the measured ones by 13% in the median and were mostly too high, most of all in the magnets Fe and FeSn, at 1.7 and 2.6 times the measured."}, "notes": ["BoltzTraP2 interpolated the bands from 1434 irreducible k-points. The sums over the Fermi surface are at 300 K, without spin–orbit coupling. The plasma frequency is Drude's, unscreened. All electrons are taken to have one mean free path λ, which isn't calculated. Correlations that make electrons heavier are left out."], "structure": {"cell": {"a": 5.178, "b": 4.104, "c": 7.684}, "sites": [["V", "4c", 0.1856, 0.25, 0.1104], ["Rh", "4c", 0.0435, 0.25, 0.7945], ["Rh", "4c", 0.16, 0.25, 0.436]], "relaxed_in": "r²SCAN", "starting_structure": "a calculated one from the Alexandria database"}, "values": {"plasma_frequency_eV": 2.96, "rms_fermi_velocity_1e5_m_per_s": 2.38, "resistivity_times_mean_free_path_1e-16_ohm_m2": 14.5, "lowest_plasma_frequency_eV": 2.71, "highest_plasma_frequency_eV": 3.27, "resistivity_times_mean_free_path_along_best_axis_1e-16_ohm_m2": 11.4, "resistivity_times_mean_free_path_along_worst_axis_1e-16_ohm_m2": 19.0}, "ground_state": {"method": "r²SCAN", "program": "dft", "energy_above_hull_meV_per_atom": 8, "magnetic_order": "none"}, "notes_on_the_results": {"notes": ["The plasma frequency is 3.27 eV along c, 2.89 along a and 2.71 along b, with a root mean square of 2.96. On their own k-mesh, these sums have 0.81 states per eV and atom at the Fermi level.", "The resistivity times λ is 11.4 × 10⁻¹⁶ Ω m² along c, 15.2 along a and 19.0 along b, with a harmonic mean of 14.5."]}, "run_times": {"this_property": ["r²SCAN single point with band energies, 8 runs (12 atoms, 280 k-points): from 9 s (bands at 90 k-points) to 26 s (bands at 320 k-points) on 16 vCPUs (AMD EPYC), summing to 2.6 min.", "BoltzTraP2, band interpolation and Boltzmann transport, 4 runs (12 atoms, 10 bands): from 5 s (210 irreducible k-points) to 16 s (1,434 irreducible k-points) on 4 vCPUs (AMD EPYC), summing to 35 s.", "Together these used 44 vCPU-minutes."]}}